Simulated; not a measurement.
{"formula": "C8H12N2O8Zn", "space_group": "P2_1/c", "property": "electric field gradients and quadrupole couplings", "method": {"name": "r²SCAN+rVV10", "program": "dft", "known_error": "In our tests on 74 crystals, 83 quadrupole couplings of various elements lay typically 10% from the measured ones, and within 25% four times in five, though small ones can be far off."}, "notes": ["The gradients are for atoms at rest. Vzz is the tensor's principal value of largest size. A coupling is the size of eQVzz/h, for the isotope's tabulated quadrupole moment Q (Stone, IAEA, INDC(NDS)-0833, 2021). A site's number counts its element's sites in the structure's order.", "Our tests had no ²H, and no ¹⁴N in a molecule. Where water or a CH₃, NH₃ or NH₄ group turns, a measured coupling is an average, and can be far smaller.", "The remaining notes are on the crystal's structure and ground state.", "The gap in r²SCAN+rVV10 is typically 20 to 30% too narrow, by our tests."], "caution": "Some of these results are doubtful; see the notes after them.", "values": {"sites": {"N": {"Vzz_1e21_V_per_m2": -8.22, "asymmetry": 0.45, "Vzz_axis": "along a", "isotope": "14N", "quadrupole_coupling_size_MHz": 4.06, "highest_NQR_line_MHz": 3.51}, "H1": {"Vzz_1e21_V_per_m2": 3.01, "asymmetry": 0.12, "isotope": "2H", "quadrupole_coupling_size_MHz": 0.208, "highest_NQR_line_MHz": 0.162}, "H2": {"Vzz_1e21_V_per_m2": 3.07, "asymmetry": 0.12, "isotope": "2H", "quadrupole_coupling_size_MHz": 0.212, "highest_NQR_line_MHz": 0.165}, "H3": {"Vzz_1e21_V_per_m2": 3.27, "asymmetry": 0.11, "isotope": "2H", "quadrupole_coupling_size_MHz": 0.226, "highest_NQR_line_MHz": 0.176}, "H4": {"Vzz_1e21_V_per_m2": 2.68, "asymmetry": 0.08, "isotope": "2H", "quadrupole_coupling_size_MHz": 0.185, "highest_NQR_line_MHz": 0.143}, "H5": {"Vzz_1e21_V_per_m2": 3.35, "asymmetry": 0.12, "isotope": "2H", "quadrupole_coupling_size_MHz": 0.232, "highest_NQR_line_MHz": 0.181}, "H6": {"Vzz_1e21_V_per_m2": 2.69, "asymmetry": 0.08, "isotope": "2H", "quadrupole_coupling_size_MHz": 0.186, "highest_NQR_line_MHz": 0.143}, "Zn": {"Vzz_1e21_V_per_m2": 0.6, "asymmetry": 0.61, "isotope": "67Zn", "quadrupole_coupling_size_MHz": 1.77, "highest_NQR_line_MHz": 0.499}, "C1": {"Vzz_1e21_V_per_m2": 3.54, "asymmetry": 0.54}, "C2": {"Vzz_1e21_V_per_m2": 3.51, "asymmetry": 0.49}, "C3": {"Vzz_1e21_V_per_m2": 3.23, "asymmetry": 0.81}, "C4": {"Vzz_1e21_V_per_m2": 3.37, "asymmetry": 0.8}, "O1": {"Vzz_1e21_V_per_m2": -11.1, "asymmetry": 0.81, "isotope": "17O", "quadrupole_coupling_size_MHz": 6.89, "highest_NQR_line_MHz": 1.88}, "O2": {"Vzz_1e21_V_per_m2": -12.2, "asymmetry": 0.76, "isotope": "17O", "quadrupole_coupling_size_MHz": 7.53, "highest_NQR_line_MHz": 2.07}, "O3": {"Vzz_1e21_V_per_m2": -12.2, "asymmetry": 0.76, "isotope": "17O", "quadrupole_coupling_size_MHz": 7.54, "highest_NQR_line_MHz": 2.08}, "O4": {"Vzz_1e21_V_per_m2": -13.1, "asymmetry": 0.58, "isotope": "17O", "quadrupole_coupling_size_MHz": 8.1, "highest_NQR_line_MHz": 2.3}}}, "structure": {"cell": {"a": 7.082, "b": 11.042, "c": 10.085, "beta": 134.88}, "sites": [["N", "4e", 0.3166, 0.003, 0.0114], ["H", "4e", 0.1271, 0.1451, 0.2611], ["H", "4e", 0.1448, 0.7095, 0.6802], ["H", "4e", 0.2636, 0.6073, 0.8275], ["H", "4e", 0.2869, 0.1872, 0.9604], ["H", "4e", 0.3781, 0.1289, 0.2952], ["H", "4e", 0.3807, 0.6818, 0.5615], ["Zn", "2a", 0, 0, 0], ["C", "4e", 0.0069, 0.072, 0.4377], ["C", "4e", 0.1309, 0.5482, 0.005], ["C", "4e", 0.3815, 0.1034, 0.977], ["C", "4e", 0.4351, 0.6004, 0.5349], ["O", "4e", 0.0145, 0.159, 0.362], ["O", "4e", 0.1843, 0.1413, 0.1957], ["O", "4e", 0.2265, 0.6282, 0.7161], ["O", "4e", 0.2882, 0.6066, 0.0109]], "relaxed_in": "r²SCAN+rVV10", "starting_structure": "a measured one from the Crystallography Open Database"}, "ground_state": {"method": "r²SCAN+rVV10", "program": "dft", "energy_above_hull_meV_per_atom": 201, "magnetic_order": "none"}, "notes_on_the_results": {"notes": ["By Löwdin's projections, N's p orbital along the axis of Vzz holds 1.60 electrons, and the two across it 1.16 each on average. These counts move charge from anions to cations, so they compare only between sites with like neighbours, and to about 0.03 electron. In our tests such counts followed large changes of a gradient, but not always those of about 10%.", "Where the asymmetry is near 1, Vzz's sign and axis say little.", "The remaining notes are on the crystal's structure and ground state.", "Its volume ends 5% smaller than in the measured structure from which it began. The calculation leaves out thermal and zero-point expansion."]}, "run_times": {"this_property": ["r²SCAN+rVV10 single point with electric field gradients (62 atoms, 72 k-points): 32 s on 16 vCPUs (AMD EPYC).", "r²SCAN+rVV10 single point (62 atoms, 72 k-points): 53 s on 16 vCPUs (AMD EPYC).", "Together these used 23 vCPU-minutes."]}}